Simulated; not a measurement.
{"formula": "CrN", "space_group": "I4_1md", "property": "magnetic ordering temperature, exchange couplings and magnons", "method": {"name": "r²SCAN linear response, with a classical Monte Carlo", "program": "The DFT code and UppASD 6.0.2"}, "notes": ["The spins are turned slightly, with all the electrons free to relax, and the energy is mapped on E = −Σ J e·e over pairs of unit vectors, so a positive J favours parallel spins.", "The model leaves out anisotropy, which can hold a collinear order against a small gain.", "The Curie–Weiss temperature is much rougher than an ordering temperature, and can have the wrong sign where couplings compete.", "A coupling's neighbours are the number of such pairs that an atom of its first site has, on average.", "The remaining notes are on the crystal's structure and ground state.", "r²SCAN can give a metal moments that are too large, or that the real one lacks, and can choose the wrong order."], "caution": "Some of these results are doubtful; see the notes after them.", "values": {"neel_temperature_K": null, "mean_field_temperature_K": null, "curie_weiss_temperature_K": -634, "model_keeps_the_order": false, "magnon_bandwidth_meV": null, "mean_spins_with_what_they_induce_μB": {"Cr": 1.37}, "chief_couplings": [{"pair": "Cr–Cr", "distance_Å": 2.67, "neighbours": 8, "spins": "62% opposed", "J_meV": {"from": -87.5, "to": 10.7}}, {"pair": "Cr–Cr", "distance_Å": 3.78, "neighbours": 12, "spins": "half opposed", "J_meV": {"from": -3.7, "to": 17.8}}, {"pair": "Cr–Cr", "distance_Å": 4.62, "neighbours": 1, "spins": "parallel", "J_meV": -8.9}, {"pair": "Cr–Cr", "distance_Å": 4.62, "neighbours": 1, "spins": "opposed", "J_meV": 4.3}, {"pair": "Cr–Cr", "distance_Å": 4.62, "neighbours": 2, "spins": "opposed", "J_meV": -0.1}, {"pair": "Cr–Cr", "distance_Å": 5.01, "neighbours": 8, "spins": "half opposed", "J_meV": {"from": -8.5, "to": -2.7}}, {"pair": "Cr–Cr", "distance_Å": 5.33, "neighbours": 12, "spins": "17% opposed", "J_meV": {"from": -1.1, "to": 9.5}}, {"pair": "Cr–Cr", "distance_Å": 5.96, "neighbours": 16, "spins": "62% opposed", "J_meV": {"from": -3.6, "to": 5.3}}, {"pair": "Cr–Cr", "distance_Å": 6.27, "neighbours": 16, "spins": "half opposed", "J_meV": {"from": -6.1, "to": 1.4}}]}, "structure": {"cell": {"a": 2.665, "c": 9.294}, "sites": [["Cr", "4a", 0, 0, 0], ["N", "4a", 0, 0, 0.4164]], "relaxed_in": "r²SCAN", "starting_structure": "a calculated one from the Alexandria database"}, "ground_state": {"method": "r²SCAN", "program": "dft", "energy_above_hull_meV_per_atom": 360, "magnetic_order": "antiferromagnetic"}, "notes_on_the_results": {"notes": ["The state that began with all its spins parallel has moments of quite other sizes, and lies 47 meV per spin above this order in r²SCAN, which is far less than in the model. So its spins don't follow the model, and none of these values can be relied on.", "In this calculation it is a metal.", "All of one atom's couplings add up to: Cr +139 meV. In such a sum each counts as positive where it favours this order. The model fades them out between 12 and 24 Å, and each sum is of the faded ones, though the chief couplings are given whole. Pairs that the crystal's symmetry relates have different couplings in this order, which no Heisenberg model on a rigid lattice would give. One cause may be that the order strains the cell, so that the pairs' lengths differ from those listed by up to 0.06 Å. The couplings are therefore averaged, and then add up to: Cr +151 meV. In the model, parallel spins lie 157 meV per spin above this order, with the structure held.", "Cooled in UppASD, the model ends in a spiral or canted state, 16 meV per spin below this order. That gain is 17.3% of the cooled state's energy. In that state the Cr–Cr pairs at 2.67 Å that are opposed in this order have a mean cosine of −0.17, and the Cr–Cr pairs at 2.67 Å that are parallel in this order have a mean cosine of −0.28. That is for the averaged couplings. With those that were calculated, a small turn lowers this order's energy markedly, so a canted state or another order may lie lower.", "In a classical Monte Carlo (UppASD) the cooled state orders at 305 K, against 705 K in mean field. Since that state isn't the collinear order that was calculated, neither of its temperatures is given as a value. Couplings from small turns may not hold so far from the calculated order, so they suggest only that turning some spins would lower it.", "The response is on a k-mesh of 1,470 points, with a smearing of 0.1 eV.", "A metal's distant couplings converge slowly. In our test on 142 metals of up to 16 atoms, by the force theorem, a k-mesh 1.5 times as fine, with the couplings faded out by 36 Å, changed the mean-field temperature by a median 1%. It changed those stiffnesses and magnon speeds that we would give as values by a median 3%, and one in ten by over 14%, and it reversed the order's stability against small turns in 9 of the metals.", "The remaining notes are on the crystal's structure and ground state.", "The crystal lies 360 meV per atom above another structure of this formula, a measured one (COD 9016422) in space group Fm-3m.", "In its magnetic order, a distortion strains the crystal by up to 1.1% and shifts atoms by up to 0.04 Å, which is averaged out in the structure that is given."]}, "run_times": {"this_property": ["r²SCAN single point (8 atoms, 225 k-points, spin-polarised, light settings): 8 s on 4 vCPUs (AMD EPYC).", "r²SCAN single point with exchange couplings (8 atoms, 1,470 k-points, spin-polarised): 12 min on 16 vCPUs (Intel Xeon).", "UppASD, classical Heisenberg Monte Carlo temperature scan with the model's ground state (4 spins and 7,034 couplings per cell, supercells of some thousands of spins): 20 min on 4 vCPUs (AMD EPYC).", "Together these used 4.4 vCPU-hours."]}}